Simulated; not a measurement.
{"formula": "PuMgBe2H8", "space_group": "P-3", "property": "plasma frequency and Fermi velocity", "method": {"name": "r²SCAN", "program": "The DFT code and BoltzTraP2 26.3.1", "known_error": "In our tests on 28 metals, its plasma frequencies missed the measured ones by 13% in the median and were mostly too high, most of all in the magnets Fe and FeSn, at 1.7 and 2.6 times the measured."}, "notes": ["BoltzTraP2 interpolated the bands from 7652 irreducible k-points. The sums over the Fermi surface are at 300 K, without spin–orbit coupling, averaged over magnetic domains. The plasma frequency is Drude's, unscreened. All electrons are taken to have one mean free path λ, which isn't calculated. Correlations that make electrons heavier are left out.", "In reality an actinide's 5f bands are much changed by spin–orbit coupling and by correlation, which are left out, so these figures are only a rough guide wherever those bands reach the Fermi level.", "These are the figures of the magnetic order that is given, and can change much with that order.", "The remaining notes are on the crystal's structure and ground state.", "A partly filled 5f shell has several states in r²SCAN, and a calculation can end in one that is up to 0.1 eV per atom above the lowest, with another gap and another ranking of the magnetic orders. In our tests, r²SCAN's volumes for metals with moments on plutonium ran from 6% too small to 10% too large.", "The ground state's moments on plutonium are the spins alone, without the orbital moments that spin–orbit coupling brings. The real moments on plutonium, and their order, may be quite different, and in many such metals they vanish.", "DFT can miss strong correlation in the 5f bands of plutonium, so the real states at the Fermi level may be quite different.", "r²SCAN can give a metal moments that are too large, or that the real one lacks, and can choose the wrong order."], "caution": "Some of these results are doubtful; see the notes after them.", "structure": {"cell": {"a": 4.413, "c": 6.697}, "sites": [["Pu", "1a", 0, 0, 0], ["Mg", "1b", 0, 0, 0.5], ["Be", "2d", "1/3", "2/3", 0.2491], ["H", "2d", "1/3", "2/3", 0.0328], ["H", "6g", 0.0472, 0.3359, 0.3047]], "relaxed_in": "r²SCAN", "starting_structure": "a calculated one from the Alexandria database"}, "values": {"plasma_frequency_eV": 0.58, "rms_fermi_velocity_1e5_m_per_s": 1.82, "resistivity_times_mean_free_path_1e-16_ohm_m2": 289, "lowest_plasma_frequency_eV": 0.3, "highest_plasma_frequency_eV": 0.68, "resistivity_times_mean_free_path_along_best_axis_1e-16_ohm_m2": 218, "resistivity_times_mean_free_path_along_worst_axis_1e-16_ohm_m2": 817, "spin_polarisation_of_current_percent": 100}, "ground_state": {"method": "r²SCAN", "program": "dft", "energy_above_hull_meV_per_atom": 44, "magnetic_order": "ferromagnetic", "kind_of_order_is_decided_in_this_method": false}, "notes_on_the_results": {"notes": ["The plasma frequency is 0.68 eV in the ab plane and 0.30 along c, with a root mean square of 0.58.", "The resistivity times λ is 218 × 10⁻¹⁶ Ω m² in the ab plane and 817 along c, with a harmonic mean of 289.", "The mean plasma frequency is 0.58 eV for the majority spin and 0.00 eV for the minority spin, which add in squares. In these sums the two spins have 0.04 and 0.00 states per eV and atom. With one relaxation time, the current's spin polarisation is 100%, in favour of the majority spin.", "These figures aren't quite converged: between the two densest k-meshes that were used, the lowest, the middle and the highest plasma frequency differ by 0.00, 0.02 and 0.03 eV, and their root mean square by 3%.", "In this method it has few carriers, whose number rests on a slight overlap of the bands, so these figures are only rough.", "The remaining notes are on the crystal's structure and ground state.", "The magnetic order is undecided, since an order that lay near or below parallel spins in rougher runs has no final run on this structure.", "A distortion to a lower symmetry strains the crystal by up to 0.3% and shifts atoms by up to 0.02 Å, which is averaged out in the structure that is given.", "The ground state's bands, in r²SCAN, touch or overlap only slightly, and that functional can close a real gap.", "Spin–orbit coupling takes the ground state's density of states at the Fermi level from 0.05 to 0.13 per eV per atom."]}, "run_times": {"this_property": ["r²SCAN single point with band energies, 13 runs (12 atoms, 792 k-points, spin-polarised): from 1.8 min (bands at 320 k-points) to 3.5 min (bands at 1,387 k-points) on 16 vCPUs (Intel Xeon), summing to 36 min.", "BoltzTraP2, band interpolation and Boltzmann transport, 3 runs (12 atoms, 7 bands): from 3 s (364 irreducible k-points) to 39 s (2,774 irreducible k-points) on 4 vCPUs (AMD EPYC), summing to 47 s.", "BoltzTraP2, band interpolation and Boltzmann transport (12 atoms, 7 bands, 7,652 irreducible k-points): 2.0 min on 32 vCPUs (Intel Xeon).", "Together these used 11 vCPU-hours."]}}